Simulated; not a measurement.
{"formula": "HfS2", "space_group": "P2_1/m", "property": "large polarons", "method": {"name": "r²SCAN, by Fröhlich's model and Feynman's solution of it, from the band masses, the Born charges and the vibrations at Γ", "program": "dft", "known_error": "In our tests on six simple semiconductors and halides, the electrons' coupling lay within 20% of the value that follows from measurements in five (listed by Devreese, arXiv:cond-mat/0004497) and was half of it in CuCl (whose measured phonon we took from memory), and holes, edges of d or f bands and compounds of Pb, Bi or Po weren't tested."}, "notes": ["Spin–orbit coupling is left out. Where an edge is made of the levels of Hf, other than s levels, it can change that carrier's mass severalfold, and the other values change with the mass.", "Masses are in electron masses, at the polar phonons' energy from each band edge, and α is the Fröhlich coupling. The model leaves out short-range forces, which can trap a carrier whatever its α.", "Here k is in the reciprocal vectors of the cell that is given.", "The remaining notes are on the crystal's structure and ground state.", "The gap in r²SCAN is typically 20 to 30% too narrow, by our tests."], "caution": "Some of these results are doubtful; see the notes after them.", "structure": {"cell": {"a": 5.064, "b": 3.813, "c": 6.559, "beta": 107.84}, "sites": [["Hf", "2e", 0.1412, 0.25, 0.274], ["S", "2e", 0.7253, 0.25, 0.4321], ["S", "2e", 0.7335, 0.25, 0.9334]], "relaxed_in": "r²SCAN", "starting_structure": "a calculated one from the Alexandria database"}, "values": {"electron_frohlich_coupling": 0.719, "electron_polaron_binding_meV": 28, "electron_polaron_mass_m_e": 0.49, "hole_frohlich_coupling": 0.831, "hole_polaron_binding_meV": 33, "hole_polaron_mass_m_e": 0.8, "mean_longitudinal_polar_phonon_meV": 39}, "ground_state": {"method": "r²SCAN", "program": "dft", "energy_above_hull_meV_per_atom": 80, "magnetic_order": "none"}, "notes_on_the_results": {"notes": ["ε∞ is 8.71 and ε₀ is 16.1, and 1/ε∞ − 1/ε₀, as a mean over directions, is 0.0524. The longitudinal polar modes that screen most lie at about 39 meV.", "Electrons, at the zone-boundary point k = (0.5, 0, 0): the conductivity mass is 0.42, and α uses ⟨√m⟩² = 0.54. Summed over the polar modes, α is 0.72, and with a mean phonon of 39 meV the length √(ħ/2mω) is 13.5 Å. The polaron is bound by 28.2 meV, and its mass is 0.49. With the band's anisotropy, the coupling is taken to add to the polaron's mass as α = 0.95 would in a round band. By direction and band, the masses run from about 0.18 to 1.2 or more, so one mass stands for them only roughly.", "Holes, at a point near k = (0.13, 0, −0.47): the conductivity mass is 0.69, and α uses ⟨√m⟩² = 0.72. Summed over the polar modes, α is 0.83, and with a mean phonon of 39 meV the length √(ħ/2mω) is 11.6 Å. The polaron is bound by 32.8 meV, and its mass is 0.80. Another valley at Γ, 0.10 eV further from the gap, is left out.", "With so narrow a calculated gap, ε∞ and a light band's mass can be far off, and the polarons' values with them.", "The remaining notes are on the crystal's structure and ground state.", "The crystal lies 80 meV per atom above another structure of this formula, one from the Materials Project in space group P-3m1."]}, "run_times": {"this_property": ["r²SCAN DFPT Γ-point phonons, permittivity and Born charges with their ground state (6 atoms, 120 k-points, further k-points of its own for the field's response): 29 s on 16 vCPUs (Intel Xeon).", "r²SCAN single point with band energies, 6 runs (6 atoms, 72 k-points): from 3 s (bands at 1 k-point) to 10 s (bands at 197 k-points) on 4 vCPUs, summing to 43 s.", "Together these used 11 vCPU-minutes."]}}